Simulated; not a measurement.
{"formula": "NaUF5", "space_group": "P2_1/c", "property": "electric field gradients and quadrupole couplings", "method": {"name": "r²SCAN+U (U = 1 eV on uranium)", "program": "dft", "known_error": "In our tests on 74 crystals, none a known magnet or with a U, 83 quadrupole couplings lay typically 10% from the measured ones, but small ones can be far off, and in four salts with nearly degenerate d orbitals Fe's Mössbauer splittings were mostly 1.6 to 3 times too large."}, "notes": ["The gradients are for atoms at rest. Vzz is the tensor's principal value of largest size. A coupling is the size of eQVzz/h, for the isotope's tabulated quadrupole moment Q (Stone, IAEA, INDC(NDS)-0833, 2021). A site's number counts its element's sites in the structure's order.", "Spin–orbit coupling is left out, which can move the gradients at and beside U. In our tests it moved some heavy elements' by next to nothing, and Bi's in Bi₂Se₃ by over half.", "The gradients are those of the magnetic state, whose order, uneven filling of the orbitals or slight distortion can give a site a gradient or an asymmetry that the structure's symmetry forbids. Where it makes a site's atoms differ, the largest is given. An NQR line leaves out the hyperfine field of that order, which would split it.", "The remaining notes are on the crystal's structure and ground state.", "The ground state's moments on uranium are the spins alone, without the orbital moments that spin–orbit coupling brings. The real moments on uranium, and their order, may be quite different, or they may vanish.", "In our tests on UO₂, CeO₂ and CeF₃, the gap in r²SCAN+U was about 1 to 3 eV too narrow (against the measured gaps in Chen and Kaltsoyannis, J. Phys. Chem. C 126, 11426, 2022; Lukens et al., Chemical Science, 2023; and Itoh et al., Journal of Luminescence, 2009).", "With spin–orbit coupling a gap in r²SCAN+U is usually too narrow, so it needn't be nearer the real one than the gap without.", "r²SCAN+U can choose the wrong magnetic order, or give one to a crystal that really has none."], "caution": "Some of these results are doubtful; see the notes after them.", "structure": {"cell": {"a": 5.989, "b": 10.702, "c": 8.886, "beta": 108.96}, "sites": [["Na", "4e", 0.0098, 0.0007, 0.3093], ["U", "4e", 0.4134, 0.2393, 0.1383], ["F", "4e", 0.1347, 0.1168, 0.1414], ["F", "4e", 0.1531, 0.1165, 0.5347], ["F", "4e", 0.2976, 0.6391, 0.8463], ["F", "4e", 0.3416, 0.5918, 0.2709], ["F", "4e", 0.3807, 0.1934, 0.8783]], "relaxed_in": "r²SCAN+U (U = 1 eV on uranium)", "starting_structure": "a calculated one from the Alexandria database"}, "values": {"sites": {"Na": {"Vzz_1e21_V_per_m2": 1.24, "asymmetry": 0.4, "Vzz_axis": "at 80° to its shortest bond (to F)", "isotope": "23Na", "quadrupole_coupling_size_MHz": 3.12, "highest_NQR_line_MHz": 1.6}, "U": {"Vzz_1e21_V_per_m2": null}, "F1": {"Vzz_1e21_V_per_m2": 2.56, "asymmetry": 0.7}, "F2": {"Vzz_1e21_V_per_m2": -2.69, "asymmetry": 0.93}, "F3": {"Vzz_1e21_V_per_m2": 2.8, "asymmetry": 0.44}, "F4": {"Vzz_1e21_V_per_m2": 2.56, "asymmetry": 0.65}, "F5": {"Vzz_1e21_V_per_m2": 4.4, "asymmetry": 0.36}}}, "ground_state": {"method": "r²SCAN+U", "program": "dft", "energy_above_hull_meV_per_atom": 117, "magnetic_order": "ferromagnetic", "kind_of_order_is_decided_in_this_method": false}, "notes_on_the_results": {"notes": ["In 10²¹ V/m², Vzz comes out as +28.2 (asymmetry 0.13) at U. That isn't given as a value, since the f shell may be partly filled, and this calculation can't be relied on for which of its orbitals are filled.", "Where the asymmetry is near 1, Vzz's sign and axis say little.", "The remaining notes are on the crystal's structure and ground state.", "The crystal lies 117 meV per atom above another structure of this formula, one from OQMD in space group Pnma.", "The magnetic order is undecided, since the lowest states are too close to rank with confidence.", "The electrons with a U may settle in several states, and this is the lowest that a search found in this cell."]}, "run_times": {"this_property": ["r²SCAN+U single point with electric field gradients (28 atoms, 90 k-points, spin-polarised): 3.5 min on 16 vCPUs (Intel Xeon)."]}}